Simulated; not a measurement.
{"formula": "Ni6SnTe2", "space_group": "I4mm", "property": "magnetic ground state among collinear orders", "method": {"name": "r²SCAN", "program": "dft", "known_error": "On metals of V to Ni other than oxides and halides in our tests, it told rightly whether a magnet has a net moment or is an antiferromagnet in 82 of 96, made strong magnets' net moments 14% too large on average, and gave moments to 13 of 22 that have no magnetic order. Its competing phases and elements may have used any of our builds. Put on one zero, their energies agreed within 0.13 meV per atom in nine of ten, but about one magnetic run in fifty ended in another state."}, "notes": ["The moments are spins alone, and a site's is that within a sphere whose radius is about 0.4 of its atom's shortest bond.", "A label such as Ni1 counts that element's sites, in the structure's order.", "The values with spin–orbit coupling rest on a further run, with no atom moved and the spins started along c. All the others leave it out.", "The polarisation is averaged over about 0.1 eV.", "Moments that are too large can reverse the polarisation's sign, as they do in iron.", "In our tests r²SCAN made most magnetic metals' net moments too large, a few by over half. A weak moment can be several times too large, and even a large one may not be real."], "caution": "Some of these results are doubtful; see the notes after them.", "values": {"magnetic_order": "ferromagnetic", "kind_of_order_is_decided_in_this_method": false, "net_moment_μB_per_formula_unit": 0.21, "magnetisation_T": 0.018, "site_moments_μB": {"Ni1": -0.04, "Ni3": 0.14}, "spin_polarisation_at_fermi_level_percent": 12, "with_spin_orbit": {"sizes_of_spin_moments_μB": {"Ni": {"from": 0.04, "to": 0.2}}, "net_spin_moment_μB_per_formula_unit": 0.56}, "without_it_on_the_same_k_points": {"sizes_of_spin_moments_μB": {"Ni": {"from": 0.05, "to": 0.2}}, "net_spin_moment_μB_per_formula_unit": 0.59}, "list_of_orders": [{"order": "spins opposed in all of the Ni3–Ni3 pairs at 9.57 Å", "energy_meV_per_magnetic_atom": -0.1}, {"order": "parallel spins", "energy_meV_per_magnetic_atom": 0}, {"order": "no moments", "energy_meV_per_magnetic_atom": 1.3}]}, "structure": {"cell": {"a": 3.77, "c": 19.149}, "sites": [["Ni", "2a", 0, 0, 0], ["Ni", "2a", 0, 0, 0.307], ["Ni", "4b", 0, 0.5, 0.0929], ["Ni", "4b", 0, 0.5, 0.4053], ["Sn", "2a", 0, 0, 0.4984], ["Te", "2a", 0, 0, 0.1763], ["Te", "2a", 0, 0, 0.8161]], "relaxed_in": "r²SCAN", "starting_structure": "a calculated one from the Materials Project"}, "ground_state": {"method": "r²SCAN", "program": "dft", "energy_above_hull_meV_per_atom": 38}, "notes_on_the_results": {"notes": ["By their coarse meshes of k-points, the list's energies can be several meV off.", "The magnetic order is undecided, since the lowest states are too close to rank with confidence. The values are for one of them. DFT often gives a metal weak moments that the real one lacks, so this one's may not be real.", "This is the lowest state found from nine collinear starts. The list's distances and energies, per magnetic atom, are from rougher runs with fewer k-points, on the structure relaxed from parallel spins. With the two compared states relaxed and with the full k-points, none of them lies lower. The atoms that count as magnetic here are 1/3 of the Ni.", "Its states at the Fermi level have no value with spin–orbit coupling, since the ground state and the further runs with it and without it don't all have the same net moment, which may or may not be the coupling's doing."]}}